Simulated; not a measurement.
{"formula": "TaCu4Au", "space_group": "F-43m", "property": "relaxed structure and formation energy", "method": {"name": "r²SCAN", "program": "our DFT code", "known_error": "On alloys and other crystals with few anions or none in our tests, it missed measured formation enthalpies by 0.05 eV per atom and volumes by 1.5% on average. Its competing phases and elements may have used any of our builds. Put on one zero, their energies agreed within 0.13 meV per atom in nine of ten, but about one magnetic run in fifty ended in another state."}, "notes": ["A learned potential took the relaxation's first steps, and DFT finished it. No distortion of lower symmetry was looked for, except any that an order of spins or orbitals brings, so the crystal may be unstable against one.", "The values with spin–orbit coupling rest on a further run, with no atom moved. All the others leave it out. In our tests on six compounds, our DFT code and VASP differed by 0.01 eV per atom on average in the coupling's effect on the formation energy.", "The hull is built from a list of measured and predicted phases of these elements, in the same method. Most of those were relaxed by a learned potential and then loosely by DFT, which in a few left the potential's cell as it was.", "In our tests the cohesive energies of 22 transition metals missed by 0.4 eV per atom on average, and a compound carries its elements' errors in proportion.", "The formation energy is relative to bcc Ta, fcc Cu and fcc Au.", "Our list of phases has no other structure of this formula, so none was compared.", "Its two gaps alone don't show whether spin–orbit coupling has inverted the bands.", "In an intermetallic compound, boride, carbide or silicide of a transition metal, the gap in r²SCAN can be too wide as well as too narrow."], "caution": "Some of these results are doubtful; see the notes after them.", "values": {"formation_energy_eV_per_atom": -0.017, "energy_above_hull_meV_per_atom": 40, "cohesive_energy_eV_per_atom": 4.51, "band_gap_eV": 0.1, "gap_is_direct": false, "least_direct_gap_eV": 0.4, "density_g_per_cm3": 13.35, "volume_Å3_per_atom": 13.1, "magnetic_order": "none", "formation_energy_with_spin_orbit_eV_per_atom": -0.03, "band_gap_with_spin_orbit_eV": 0.18, "least_direct_gap_with_spin_orbit_eV": 0.39, "dimensions_of_bonding": 3, "is_polar": false, "nearest_neighbours_Å": {"Cu–Cu": 2.4, "Cu–Au": 2.82, "Ta–Cu": 2.82}, "neighbours": {"Ta": "12 Cu at 2.82 Å and 4 Au at 2.94 Å", "Cu": "6 Cu (3 at 2.40 and 3 at 2.41 Å), 3 Ta at 2.82 Å and 3 Au at 2.82 Å [icosahedron]", "Au": "12 Cu at 2.82 Å and 4 Ta at 2.94 Å"}, "lowest_mixture_of_other_formulas": [{"formula": "Cu", "share_of_atoms": 0.5}, {"formula": "Ta3Au2", "space_group": "I4/mmm", "share_of_atoms": 0.278, "formation_energy_eV_per_atom": -0.172, "structure_is_by_analogy": true}, {"formula": "Cu3Au", "space_group": "Pm-3m", "share_of_atoms": 0.222, "formation_energy_eV_per_atom": -0.041, "structure_is_from": "the Materials Project"}], "energy_above_that_mixture_meV_per_atom": 40}, "structure": {"cell": {"a": 6.8}, "sites": [["Ta", "4a", 0, 0, 0], ["Cu", "16e", 0.6252, 0.6252, 0.6252], ["Au", "4c", 0.25, 0.25, 0.25]], "relaxed_in": "r²SCAN", "before_relaxation": {"source": "a calculated one from the Alexandria database", "space_group": "F-43m", "cell": {"a": 6.879}, "sites": [["Ta", "4a", 0, 0, 0], ["Cu", "16e", 0.6252, 0.6252, 0.6252], ["Au", "4c", 0.25, 0.25, 0.25]]}}, "notes_on_the_results": {"notes": ["With a gap as narrow as this crystal's, r²SCAN can put the wrong valley lowest, as it does in Ge.", "No lower state came from starting with parallel or opposed spins.", "The band gap is indirect, from W to Γ. The least direct gap lies at a point near k = (0.18, 0.18, 0.18). Here k is in the reciprocal axes of the conventional cell."]}, "run_times": {"relaxation_and_ground_state": ["The learned potential PET-MAD, first guess at the structure, which DFT may not use (6 atoms): 14 s on 4 vCPUs (AMD EPYC).", "Our DFT code, r²SCAN single point, 11 runs: from 5 s (6 atoms, 5×5×5 k-mesh) to 53 s (24 atoms, 64 k-points, spin-polarised, light settings) on 4 vCPUs (AMD EPYC), summing to 2.3 min.", "Our DFT code, r²SCAN relaxation (6 atoms, 6×6×6 k-mesh, 4 steps): 10 s on 4 vCPUs (AMD EPYC).", "Our DFT code, r²SCAN single point with band energies, 2 runs (6 atoms, 7×7×7 k-mesh): 7 s (bands at 32 k-points) and 15 s (bands at 68 k-points) on 4 vCPUs (AMD EPYC).", "Our DFT code, r²SCAN+SOC single point with band energies (6 atoms, 5×5×5 k-mesh, bands at 10 k-points): 13 s on 4 vCPUs (AMD EPYC).", "Our DFT code, r²SCAN+SOC single point with band energies (6 atoms, 5×5×5 k-mesh, with a search for the band edges over many further k-points): 6 s on 16 vCPUs (AMD EPYC).", "Together these used 15 vCPU-minutes."]}}